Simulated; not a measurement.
{"material": "Ni₄B₃ on Cd₂SeTe(001)", "family": "metallic compounds on III–V and II–VI semiconductors", "design": {"semiconductor": "Cd2SeTe", "face": "(001)", "contact": "Ni4B3"}, "name": "Ni₄B₃ on Cd₂SeTe(001)", "semiconductor": "Cd2SeTe", "semiconductor_face": "(001)", "contact": "Ni4B3", "contact_structure": "relaxed from COD 1510942", "contact_space_group": "C2/c", "spin": "none, so any magnetic order is left out", "terminating_element": null, "segregated_element": null, "method": "Periodic cells of alternating semiconductor and contact, each with two interfaces and its own orientation of the contact, which takes the strain. The learned potential PET-MAD chose each cell's endings and arrangement. Our DFT code then relaxed all but the semiconductor's middle in r²SCAN (PAW, 480 eV). A barrier joins r²SCAN's Fermi level to the bulk's HSE06 band edges through the electrostatic potential in that middle, with spin–orbit coupling in the valence edge. It and the interface energy are means of the cell's two interfaces. The interface energy is against the bulk semiconductor and the strained contact, whose strain energy is the learned potential's, at the chemical potentials given, which are in the middle of any range that is left free, and against the pure element for any added atoms. That with no reservoir has each cell at the potentials that favour it least, of those that the two crystals allow with the difference between the two mixed elements held as given. A relaxation has settled once its forces are under 0.12 eV/Å and the next step promises under 0.03 eV, or once they are under 0.35 eV/Å and two steps have gained under 0.03 eV.", "check_against_measurements": {"summary": "This method failed its comparison with measurements on such contacts. Against 47 published barriers of cleanly laid contacts on III–V crystals, nearly all pure metals and two on an antimony-covered face, it was 0.30 eV off (root mean square), and 0.19 eV too low on average. The difference between two contacts on one crystal was 0.22 eV off, which is worse than the 0.17 eV of predicting none, though the difference between two semiconductors under one metal did beat that. These compounds, the ordered alloys and interface energies are unchecked. So these values are this method's, and aren't known to be a real contact's.", "properties": {}}, "notes": ["with one cell, the barrier is that of the arrangement found, and another search could give a different one", "every interface is clean and at 0 K; the search lets the outer 3 to 4 Å of each crystal mix, which for a reactive metal can take up most or all of the contact, as that may be only 11 Å thick", "the search is short and can miss the lowest arrangement, and the barriers have no image lowering or band bending", "the k-mesh is shifted to leave out the zone's centre, so states at a band's very edge aren't sampled; a negative barrier means that the Fermi level lies in the band, and its size is rough", "VASP supplied the band edges' small steps from the k-mesh to the true extrema, and the spin–orbit shift", "the two mixed elements' chemical potentials differ as the energies of formation of CdSe and CdTe do, or as nearly as the contact allows", "Cd₂SeTe is an ordered crystal, which stands for the alloy with equal parts", "a parent compound's calculated gap is 0.2 to 0.4 eV too narrow, so this crystal's is probably narrower than the real alloy's", "the comparison with measurements above has no II–VI crystal; in a separate one, electron barriers on ZnS, ZnTe and CdTe were nearly 0.4 eV too low"], "caution": "Some of these results are doubtful; see the notes after them.", "electron_barrier_eV": 0.03, "hole_barrier_eV": 1.07, "hse06_band_gap_eV": 1.1, "interface_energy_J_per_m2": 1.53, "interface_energy_with_no_reservoir_J_per_m2": 1.93, "values_are": "means over the cells", "cells_without_a_result": 0, "barrier_standard_error_eV": 0.14, "barrier_standard_error_is": "from the 0.14 eV by which such a contact's cells usually scatter", "chemical_potentials_against_the_elements_eV": {"Cd": -0.55, "Se": -0.95, "Te": -0.55, "Ni": -0.24, "B": -0.33}, "cells": [{"contact_face": "(001)", "contact_strains_percent": [1.0, -6.3], "area_angstrom2": 101.3, "formula": "B67Cd45Ni96Se25Te26", "electron_barrier_eV": 0.03, "hole_barrier_eV": 1.07, "interface_energy_J_per_m2": 1.53, "k_mesh": [4, 2, 1], "largest_force_eV_per_angstrom": 0.045, "relaxation_settled": true, "thickest_mixed_layer_angstrom": 0.0, "contact_atoms": 163, "contact_atoms_over_3.6_angstrom_from_the_semiconductors": 110, "structure_from_the_learned_potential": {"lattice_angstrom": [[4.5, 4.501, 0.0], [-13.501, 9.002, 0.0], [-5.213, 0.159, 43.296]], "species": ["B", "B", "B", "B", "B", "B", "B", "Ni", "Ni", "Ni", "Ni", "Ni", "Ni", "Ni", "Ni", "Ni", "Ni", "Ni", "Ni", "Ni", "Ni", "B", "B", "B", "B", "B", "B", "B", "Ni", "Ni", "Ni", "Ni", "Ni", "Ni", "B", "Ni", "B", "B", "B", "B", "B", "Ni", "Ni", "Ni", "Ni", "Ni", "Ni", "B", "Ni", "Se", "Se", "Se", "Se", "Se", "Cd", "Cd", "Cd", "Cd", "Cd", "Te", "Te", "Te", "Te", "Te", "Cd", "Cd", "Cd", "Cd", "Cd", "Se", "Se", "Se", "Se", "Se", "Cd", "Cd", "Cd", "Cd", "Cd", "Te", "Te", "Te", "Te", "Te", "Cd", "Cd", "Cd", "Cd", "Cd", "Se", "Se", "Se", "Se", "Se", "Cd", "Cd", "Cd", "Cd", "Cd", "Te", "Te", "Te", "Te", "Te", "Cd", "Cd", "Cd", "Cd", "Cd", "Se", "Se", "Se", "Se", "Se", "Cd", "Cd", "Cd", "Cd", "Cd", "Te", "Te", "Te", "Te", "Te", "Cd", "Cd", "Cd", "Cd", "Cd", "Se", "Se", "Se", "Se", "Se", "Cd", "Cd", "Cd", "Cd", "Te", "Cd", "Te", "Te", "Te", "Te", "Te", "Ni", "Ni", "Ni", "Ni", "Ni", "Ni", "Ni", "B", "B", "B", "Ni", "Ni", "Ni", "Ni", "Ni", "B", "B", "B", "B", "B", "B", "B", "B", "Ni", "Ni", "Ni", "Ni", "Ni", "Ni", "Ni", "Ni", "Ni", "Ni", "Ni", "Ni", "Ni", "Ni", "B", "B", "B", "B", "B", "B", "B", "Ni", "Ni", "Ni", "Ni", "Ni", "Ni", "Ni", "B", "B", "B", "B", "B", "B", "B", "Ni", "Ni", "Ni", "Ni", "Ni", "Ni", "Ni", "B", "B", "B", "B", "B", "B", "B", "Ni", "Ni", "Ni", "Ni", "Ni", "Ni", "Ni", "Ni", "Ni", "Ni", "Ni", "Ni", "Ni", "Ni", "B", "B", "B", "B", "B", "B", "B", "Ni", "Ni", "Ni", "Ni", "Ni", "Ni", "Ni", "B", "B", "B", "B", "B", "B", "B", "Ni", "Ni", "Ni", "Ni", "Ni", "Ni", "Ni"], "cartesian_positions_angstrom": [[-0.397, 6.534, -17.943], [-7.42, 9.134, -17.97], [-11.282, 8.508, -17.957], [-4.239, 5.938, -17.92], [-8.076, 5.285, -17.939], [2.871, 3.365, -17.931], [-0.993, 2.685, -17.906], [-0.234, 4.593, -17.638], [-4.082, 3.98, -17.653], [-3.432, 7.838, -17.624], [-6.641, 11.039, -17.639], [-10.516, 10.4, -17.61], [-7.289, 7.184, -17.606], [-0.874, 0.738, -17.576], [-9.328, 8.346, -17.419], [-2.947, 1.903, -17.372], [-8.656, 12.213, -17.391], [-6.114, 5.139, -17.352], [-5.473, 8.993, -17.358], [0.943, 2.559, -17.303], [-2.3, 5.754, -17.278], [-2.113, 3.804, -17.05], [-1.476, 7.661, -17.042], [-8.568, 10.217, -17.06], [1.722, 4.454, -17.01], [-9.203, 6.369, -17.018], [-5.344, 7.028, -16.984], [-12.437, 9.588, -16.966], [2.904, 3.291, -15.859], [-1.131, 2.564, -15.833], [-7.468, 9.055, -15.818], [-0.416, 6.413, -15.788], [-11.283, 8.422, -15.809], [-3.614, 9.678, -15.783], [-7.778, 11.138, -15.773], [-4.274, 5.792, -15.722], [-11.559, 10.545, -15.675], [-8.416, 7.234, -15.65], [-5.146, 3.945, -15.641], [-4.565, 7.86, -15.549], [1.562, 6.131, -15.337], [0.787, 4.282, -15.257], [-2.56, 7.497, -15.258], [-3.186, 3.656, -15.312], [-9.558, 10.207, -15.255], [-5.802, 10.798, -15.254], [-6.442, 6.908, -15.227], [-2.326, 5.553, -15.168], [0.243, 0.665, -15.116], [-9.493, 8.235, -14.105], [-6.291, 4.89, -14.072], [-1.215, 4.236, -14.018], [-5.724, 8.825, -14.016], [2.712, 4.985, -13.988], [-8.113, 11.983, -13.576], [1.895, 1.985, -13.271], [-2.599, 6.775, -12.803], [-2.27, 2.417, -12.034], [-6.891, 7.028, -12.129], [-9.291, 11.231, -11.207], [-0.275, 6.767, -10.975], [-9.352, 6.709, -11.002], [0.227, 2.248, -10.931], [-4.477, 6.757, -10.772], [-9.007, 8.962, -9.379], [-8.965, 13.372, -9.366], [0.071, 4.521, -9.248], [-4.486, 9.151, -9.186], [-4.499, 4.43, -9.18], [-11.252, 8.997, -7.841], [-6.748, 4.503, -7.76], [-6.805, 9.003, -7.823], [2.309, 4.514, -7.822], [-2.213, 4.484, -7.813], [-6.75, 11.252, -6.324], [-2.25, 6.751, -6.324], [-6.75, 6.751, -6.324], [-11.251, 11.252, -6.324], [-2.25, 2.25, -6.324], [-9.0, 6.751, -4.631], [0.0, 6.751, -4.631], [-4.5, 6.751, -4.631], [-9.0, 11.252, -4.631], [0.0, 2.25, -4.631], [-9.0, 9.002, -2.94], [-4.5, 4.501, -2.94], [-4.5, 9.002, -2.94], [0.0, 0.0, -2.94], [0.0, 4.501, -2.94], [-11.251, 9.002, -1.47], [-6.75, 4.501, -1.47], [-6.75, 9.002, -1.47], [2.25, 4.501, -1.47], [-2.25, 4.501, -1.47], [-6.75, 11.252, 0.0], [-2.25, 6.751, 0.0], [-6.75, 6.751, 0.0], [-11.251, 11.252, 0.0], [-2.25, 2.25, 0.0], [-9.0, 6.751, 1.693], [0.0, 6.751, 1.693], [-4.5, 6.751, 1.693], [-9.0, 11.252, 1.693], [0.0, 2.25, 1.693], [-9.0, 9.002, 3.384], [-4.5, 4.501, 3.384], [-4.5, 9.002, 3.384], [0.0, 0.0, 3.384], [0.0, 4.501, 3.384], [-11.251, 9.002, 4.854], [-6.75, 4.501, 4.854], [-6.75, 9.002, 4.854], [2.25, 4.501, 4.854], [-2.25, 4.501, 4.854], [-6.75, 11.252, 6.324], [-2.25, 6.751, 6.324], [-6.75, 6.751, 6.324], [-11.251, 11.252, 6.324], [-2.25, 2.25, 6.324], [-9.016, 6.775, 8.07], [-0.01, 6.869, 7.972], [-4.509, 6.81, 7.988], [-8.984, 11.141, 8.096], [0.021, 2.146, 8.02], [-0.11, 4.528, 9.438], [-4.653, 4.607, 9.674], [-13.236, 8.883, 9.744], [-4.58, 9.007, 9.736], [-8.872, 8.924, 9.918], [2.254, 4.632, 10.785], [-2.309, 4.649, 10.998], [-2.302, 8.971, 11.256], [-6.658, 8.926, 11.354], [-11.187, 9.015, 11.549], [1.918, 2.504, 12.245], [-2.447, 2.311, 12.211], [-2.316, 6.723, 12.684], [-6.807, 6.706, 12.717], [-0.317, 2.793, 14.026], [-11.21, 8.436, 14.255], [-8.093, 9.764, 14.255], [0.104, 6.762, 14.252], [-4.426, 6.446, 14.602], [2.998, 3.671, 14.76], [-8.468, 6.021, 15.074], [-0.241, 4.7, 15.698], [-4.013, 4.233, 15.811], [-10.213, 10.431, 15.841], [-6.416, 10.85, 15.895], [-0.552, 1.107, 15.872], [-3.38, 8.24, 15.979], [-8.994, 8.278, 16.296], [-2.013, 3.979, 16.26], [-12.106, 9.709, 16.279], [-1.4, 7.906, 16.361], [1.203, 2.766, 16.301], [-8.498, 12.386, 16.374], [-2.26, 6.054, 16.41], [-2.809, 2.148, 16.384], [-6.142, 5.417, 16.489], [-8.266, 10.236, 16.463], [-1.037, 4.883, 17.53], [2.818, 5.464, 17.54], [-4.924, 4.251, 17.624], [-8.023, 7.312, 17.672], [-7.397, 11.247, 17.634], [-11.266, 10.653, 17.597], [-4.318, 8.016, 17.705], [-0.865, 2.891, 17.764], [-11.126, 8.655, 17.82], [-0.295, 6.752, 17.906], [-7.326, 9.255, 18.001], [-4.143, 6.087, 18.077], [2.99, 3.529, 18.004], [-8.005, 5.393, 18.097], [0.925, 4.71, 18.089], [-2.946, 4.036, 18.152], [-2.33, 7.872, 18.26], [0.298, 0.823, 18.18], [-5.498, 11.103, 18.272], [-9.347, 10.453, 18.237], [-6.152, 7.256, 18.329], [-9.212, 8.462, 18.46], [-5.382, 9.137, 18.534], [-2.813, 2.074, 18.456], [1.064, 2.764, 18.446], [-8.543, 12.373, 18.522], [-2.169, 5.924, 18.532], [-6.028, 5.305, 18.573], [-8.146, 7.328, 19.765], [-4.264, 7.972, 19.8], [-11.358, 10.557, 19.674], [-7.493, 11.192, 19.737], [-1.053, 4.731, 19.646], [2.79, 5.404, 19.658], [-4.912, 4.1, 19.72], [-8.504, 9.389, 19.995], [-4.649, 10.033, 20.03], [1.774, 3.623, 19.95], [-12.382, 8.78, 19.993], [-1.428, 6.803, 20.01], [-2.094, 2.958, 19.966], [-5.273, 6.16, 20.055], [-6.435, 9.028, 20.33], [-7.058, 5.165, 20.37], [-9.647, 12.24, 20.306], [-10.293, 8.406, 20.262], [0.639, 6.442, 20.277], [-0.007, 2.596, 20.234], [-3.195, 5.794, 20.343], [-8.269, 6.252, 21.522], [-4.404, 6.892, 21.518], [-11.492, 9.476, 21.449], [-7.637, 10.115, 21.492], [-1.208, 3.681, 21.427], [2.644, 4.33, 21.442], [-0.554, 7.533, 21.476], [-6.366, 7.039, 21.837], [-2.512, 7.671, 21.845], [-9.593, 10.245, 21.807], [-5.728, 10.906, 21.804], [0.691, 4.455, 21.792], [0.053, 0.61, 21.788], [-3.163, 3.804, 21.823], [-8.424, 8.207, 22.105], [-4.562, 8.859, 22.121], [1.86, 2.422, 22.042], [-7.782, 12.069, 22.082], [-1.335, 5.633, 22.042], [-1.989, 1.777, 22.022], [-5.196, 4.989, 22.089], [-6.524, 8.997, 22.42], [-7.157, 5.128, 22.442], [-9.748, 12.206, 22.39], [-10.388, 8.35, 22.39], [0.556, 6.403, 22.41], [-0.1, 2.561, 22.374], [-3.289, 5.757, 22.431], [-8.357, 6.214, 23.63], [-4.497, 6.852, 23.6], [-11.575, 9.445, 23.566], [-7.717, 10.084, 23.595], [-1.3, 3.646, 23.559], [2.549, 4.297, 23.552], [-0.645, 7.495, 23.597], [-6.272, 5.821, 23.879], [-2.413, 6.47, 23.891], [-9.501, 9.061, 23.863], [-5.646, 9.705, 23.887], [0.77, 3.28, 23.859], [-8.86, 12.917, 23.85], [-3.068, 2.622, 23.883], [-6.662, 7.911, 24.177], [-2.805, 8.538, 24.186], [-9.874, 11.134, 24.164], [-10.521, 7.286, 24.179], [0.395, 5.35, 24.189], [-0.242, 1.486, 24.148], [-3.448, 4.689, 24.185]]}, "structure_relaxed_in_r2scan": {"lattice_angstrom": [[4.5, 4.501, 0.0], [-13.501, 9.002, 0.0], [-5.216, 0.174, 43.298]], "species": ["B", "B", "B", "B", "B", "B", "B", "Ni", "Ni", "Ni", "Ni", "Ni", "Ni", "Ni", "Ni", "Ni", "Ni", "Ni", "Ni", "Ni", "Ni", "B", "B", "B", "B", "B", "B", "B", "Ni", "Ni", "Ni", "Ni", "Ni", "Ni", "B", "Ni", "B", "B", "B", "B", "B", "Ni", "Ni", "Ni", "Ni", "Ni", "Ni", "B", "Ni", "Se", "Se", "Se", "Se", "Se", "Cd", "Cd", "Cd", "Cd", "Cd", "Te", "Te", "Te", "Te", "Te", "Cd", "Cd", "Cd", "Cd", "Cd", "Se", "Se", "Se", "Se", "Se", "Cd", "Cd", "Cd", "Cd", "Cd", "Te", "Te", "Te", "Te", "Te", "Cd", "Cd", "Cd", "Cd", "Cd", "Se", "Se", "Se", "Se", "Se", "Cd", "Cd", "Cd", "Cd", "Cd", "Te", "Te", "Te", "Te", "Te", "Cd", "Cd", "Cd", "Cd", "Cd", "Se", "Se", "Se", "Se", "Se", "Cd", "Cd", "Cd", "Cd", "Cd", "Te", "Te", "Te", "Te", "Te", "Cd", "Cd", "Cd", "Cd", "Cd", "Se", "Se", "Se", "Se", "Se", "Cd", "Cd", "Cd", "Cd", "Te", "Cd", "Te", "Te", "Te", "Te", "Te", "Ni", "Ni", "Ni", "Ni", "Ni", "Ni", "Ni", "B", "B", "B", "Ni", "Ni", "Ni", "Ni", "Ni", "B", "B", "B", "B", "B", "B", "B", "B", "Ni", "Ni", "Ni", "Ni", "Ni", "Ni", "Ni", "Ni", "Ni", "Ni", "Ni", "Ni", "Ni", "Ni", "B", "B", "B", "B", "B", "B", "B", "Ni", "Ni", "Ni", "Ni", "Ni", "Ni", "Ni", "B", "B", "B", "B", "B", "B", "B", "Ni", "Ni", "Ni", "Ni", "Ni", "Ni", "Ni", "B", "B", "B", "B", "B", "B", "B", "Ni", "Ni", "Ni", "Ni", "Ni", "Ni", "Ni", "Ni", "Ni", "Ni", "Ni", "Ni", "Ni", "Ni", "B", "B", "B", "B", "B", "B", "B", "Ni", "Ni", "Ni", "Ni", "Ni", "Ni", "Ni", "B", "B", "B", "B", "B", "B", "B", "Ni", "Ni", "Ni", "Ni", "Ni", "Ni", "Ni"], "cartesian_positions_angstrom": [[-0.392, 6.538, -17.931], [-7.412, 9.126, -17.979], [-11.284, 8.503, -17.968], [-4.228, 5.952, -17.895], [-8.066, 5.292, -17.931], [2.867, 3.358, -17.925], [-0.991, 2.682, -17.894], [-0.243, 4.599, -17.632], [-4.083, 3.987, -17.653], [-3.43, 7.84, -17.637], [-6.65, 11.035, -17.644], [-10.524, 10.39, -17.621], [-7.292, 7.181, -17.588], [-0.881, 0.73, -17.598], [-9.323, 8.35, -17.415], [-2.939, 1.903, -17.372], [-8.661, 12.21, -17.374], [-6.09, 5.15, -17.354], [-5.458, 8.995, -17.367], [0.942, 2.558, -17.318], [-2.294, 5.757, -17.268], [-2.113, 3.814, -17.04], [-1.484, 7.67, -17.031], [-8.569, 10.216, -17.07], [1.721, 4.457, -17.004], [-9.218, 6.372, -17.004], [-5.347, 7.032, -16.96], [-12.441, 9.588, -16.984], [2.901, 3.293, -15.864], [-1.116, 2.577, -15.827], [-7.433, 9.078, -15.841], [-0.397, 6.42, -15.787], [-11.261, 8.43, -15.817], [-3.588, 9.693, -15.801], [-7.763, 11.146, -15.78], [-4.262, 5.811, -15.66], [-11.559, 10.529, -15.712], [-8.412, 7.248, -15.656], [-5.145, 3.956, -15.648], [-4.555, 7.873, -15.549], [1.581, 6.151, -15.321], [0.786, 4.306, -15.242], [-2.543, 7.505, -15.255], [-3.174, 3.666, -15.318], [-9.557, 10.214, -15.268], [-5.811, 10.791, -15.213], [-6.457, 6.903, -15.19], [-2.293, 5.561, -15.137], [0.214, 0.632, -15.145], [-9.489, 8.217, -14.117], [-6.267, 4.886, -14.03], [-1.22, 4.192, -13.983], [-5.706, 8.804, -13.98], [2.703, 4.963, -13.953], [-8.2, 11.965, -13.612], [1.828, 1.988, -13.358], [-2.704, 6.736, -12.839], [-2.265, 2.38, -12.011], [-6.926, 7.02, -12.156], [-9.26, 11.232, -11.159], [-0.288, 6.763, -10.993], [-9.364, 6.701, -10.964], [0.252, 2.25, -10.914], [-4.513, 6.752, -10.744], [-8.995, 8.97, -9.367], [-8.953, 13.374, -9.353], [0.075, 4.541, -9.253], [-4.478, 9.14, -9.166], [-4.492, 4.408, -9.185], [-11.241, 9.001, -7.812], [-6.735, 4.5, -7.738], [-6.8, 9.003, -7.793], [2.312, 4.518, -7.803], [-2.208, 4.483, -7.797], [-6.75, 11.252, -6.324], [-2.25, 6.751, -6.324], [-6.75, 6.751, -6.324], [-11.251, 11.252, -6.324], [-2.25, 2.25, -6.324], [-9.0, 6.751, -4.631], [0.0, 6.751, -4.631], [-4.5, 6.751, -4.631], [-9.0, 11.252, -4.631], [0.0, 2.25, -4.631], [-9.0, 9.002, -2.94], [-4.5, 4.501, -2.94], [-4.5, 9.002, -2.94], [0.0, 0.0, -2.94], [0.0, 4.501, -2.94], [-11.251, 9.002, -1.47], [-6.75, 4.501, -1.47], [-6.75, 9.002, -1.47], [2.25, 4.501, -1.47], [-2.25, 4.501, -1.47], [-6.75, 11.252, 0.0], [-2.25, 6.751, 0.0], [-6.75, 6.751, 0.0], [-11.251, 11.252, 0.0], [-2.25, 2.25, 0.0], [-9.0, 6.751, 1.693], [0.0, 6.751, 1.693], [-4.5, 6.751, 1.693], [-9.0, 11.252, 1.693], [0.0, 2.25, 1.693], [-9.0, 9.002, 3.384], [-4.5, 4.501, 3.384], [-4.5, 9.002, 3.384], [0.0, 0.0, 3.384], [0.0, 4.501, 3.384], [-11.251, 9.002, 4.854], [-6.75, 4.501, 4.854], [-6.75, 9.002, 4.854], [2.25, 4.501, 4.854], [-2.25, 4.501, 4.854], [-6.75, 11.252, 6.324], [-2.25, 6.751, 6.324], [-6.75, 6.751, 6.324], [-11.251, 11.252, 6.324], [-2.25, 2.25, 6.324], [-9.011, 6.784, 8.05], [-0.007, 6.861, 7.959], [-4.505, 6.804, 7.97], [-8.982, 11.151, 8.082], [0.022, 2.142, 8.008], [-0.071, 4.522, 9.451], [-4.638, 4.601, 9.675], [-13.23, 8.888, 9.757], [-4.562, 9.01, 9.716], [-8.875, 8.932, 9.91], [2.275, 4.635, 10.789], [-2.283, 4.644, 10.955], [-2.295, 8.989, 11.214], [-6.646, 8.948, 11.303], [-11.177, 9.001, 11.53], [1.898, 2.488, 12.235], [-2.48, 2.328, 12.22], [-2.337, 6.726, 12.634], [-6.818, 6.736, 12.697], [-0.315, 2.806, 14.037], [-11.214, 8.431, 14.299], [-8.094, 9.727, 14.241], [0.084, 6.78, 14.24], [-4.399, 6.471, 14.618], [3.029, 3.621, 14.76], [-8.459, 6.04, 15.018], [-0.27, 4.722, 15.674], [-4.017, 4.246, 15.803], [-10.218, 10.401, 15.87], [-6.41, 10.837, 15.877], [-0.568, 1.082, 15.841], [-3.375, 8.278, 15.992], [-8.963, 8.276, 16.279], [-2.029, 3.98, 16.27], [-12.127, 9.698, 16.306], [-1.41, 7.917, 16.381], [1.182, 2.748, 16.287], [-8.513, 12.377, 16.382], [-2.279, 6.064, 16.417], [-2.818, 2.144, 16.389], [-6.154, 5.435, 16.484], [-8.255, 10.236, 16.464], [-1.04, 4.879, 17.537], [2.815, 5.452, 17.522], [-4.926, 4.255, 17.629], [-8.035, 7.293, 17.677], [-7.392, 11.247, 17.636], [-11.271, 10.646, 17.608], [-4.318, 8.013, 17.705], [-0.886, 2.878, 17.79], [-11.131, 8.646, 17.841], [-0.306, 6.749, 17.902], [-7.32, 9.249, 17.985], [-4.157, 6.085, 18.114], [2.98, 3.511, 18.006], [-8.021, 5.372, 18.142], [0.923, 4.7, 18.075], [-2.953, 4.032, 18.154], [-2.33, 7.865, 18.29], [0.307, 0.822, 18.172], [-5.496, 11.097, 18.266], [-9.335, 10.448, 18.239], [-6.156, 7.256, 18.342], [-9.208, 8.46, 18.462], [-5.392, 9.13, 18.524], [-2.818, 2.065, 18.458], [1.057, 2.757, 18.45], [-8.553, 12.367, 18.528], [-2.178, 5.919, 18.534], [-6.042, 5.3, 18.575], [-8.148, 7.306, 19.763], [-4.262, 7.958, 19.812], [-11.349, 10.533, 19.678], [-7.482, 11.172, 19.737], [-1.056, 4.714, 19.652], [2.805, 5.385, 19.642], [-4.913, 4.079, 19.724], [-8.498, 9.373, 20.005], [-4.631, 10.016, 20.037], [1.801, 3.596, 19.951], [-12.361, 8.753, 20.003], [-1.414, 6.78, 20.021], [-2.068, 2.93, 19.959], [-5.257, 6.142, 20.056], [-6.43, 9.015, 20.33], [-7.042, 5.157, 20.394], [-9.638, 12.229, 20.307], [-10.286, 8.385, 20.275], [0.646, 6.427, 20.271], [0.005, 2.585, 20.243], [-3.195, 5.78, 20.35], [-8.265, 6.257, 21.544], [-4.409, 6.901, 21.532], [-11.49, 9.478, 21.458], [-7.636, 10.118, 21.505], [-1.209, 3.685, 21.439], [2.646, 4.338, 21.446], [-0.557, 7.535, 21.482], [-6.372, 7.031, 21.872], [-2.52, 7.658, 21.871], [-9.598, 10.239, 21.815], [-5.731, 10.892, 21.814], [0.688, 4.452, 21.786], [0.05, 0.597, 21.798], [-3.167, 3.795, 21.827], [-8.421, 8.218, 22.102], [-4.563, 8.868, 22.122], [1.865, 2.438, 22.031], [-7.78, 12.075, 22.083], [-1.331, 5.638, 22.041], [-1.978, 1.787, 22.004], [-5.193, 4.998, 22.084], [-6.524, 8.993, 22.423], [-7.162, 5.115, 22.452], [-9.746, 12.201, 22.39], [-10.388, 8.34, 22.392], [0.566, 6.402, 22.403], [-0.094, 2.555, 22.372], [-3.288, 5.746, 22.43], [-8.366, 6.23, 23.648], [-4.502, 6.862, 23.605], [-11.578, 9.468, 23.561], [-7.724, 10.096, 23.601], [-1.303, 3.662, 23.56], [2.548, 4.315, 23.548], [-0.662, 7.504, 23.588], [-6.288, 5.848, 23.879], [-2.434, 6.492, 23.909], [-9.523, 9.094, 23.867], [-5.666, 9.74, 23.901], [0.757, 3.31, 23.854], [-8.876, 12.949, 23.847], [-3.079, 2.645, 23.882], [-6.666, 7.93, 24.178], [-2.816, 8.559, 24.204], [-9.883, 11.154, 24.169], [-10.535, 7.307, 24.185], [0.38, 5.366, 24.172], [-0.255, 1.506, 24.148], [-3.465, 4.701, 24.185]]}}], "notes_on_the_results": {"notes": ["in cell 1 the two interfaces together are rich in the semiconductor's anions, as the search could choose among a face's endings and add atoms; a real contact with fewer to draw on could have another barrier", "at electron barriers under 0.14 eV the Fermi level is inside r²SCAN's own conduction band, whose electrons may hold the barrier up", "the search could add or remove atoms at the chemical potentials given, as if from a reservoir, and the interface energy includes what that gained; had the two crystals been their only source, with pure elements left over or the alloy's proportions shifted, the same cells would give 1.93 J/m², or less if those elements reacted in turn", "along (001) this ordered alloy is a stack of pure planes, and the search tried only three of each face's four endings, so which parent compound's layer meets the contact, and a surplus of up to a plane, may come from that limit or from only a slight preference"]}, "run_times": ["structure search with the learned potential PET-MAD (259 atoms): 1,660 s on 16 vCPUs (AMD EPYC).", "r²SCAN relaxation in our DFT code (259 atoms): 391 s on 60 vCPUs (Intel Xeon).", "r²SCAN single point in our DFT code (259 atoms): 2,224 s on 60 vCPUs (Intel Xeon)."]}